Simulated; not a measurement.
{"formula": "V12Ge3Si", "space_group": "Pmmm", "property": "Bader charges", "method": {"name": "r²SCAN, with Bader's analysis of the density", "program": "our DFT code", "known_error": "In our tests on over 100 crystals, our DFT code's and VASP's mean charges of an element differed by 0.01 e in the median, and by about 0.3 e at most, in perchlorates, where our DFT code's match a calculation with all the electrons."}, "notes": ["A Bader charge is not an oxidation state: in a salt it's usually smaller, and in an alloy it also counts how the atoms share the space.", "Our own script averages the atoms' charges, and gives any maximum of the density on a bond between two like atoms of a non-metal or metalloid to those atoms.", "Electrons between the atoms, as in an electride, count as an atom's unless the density has a maximum there."], "caution": "The crystal's structure or ground state is in some doubt; see the notes after the results.", "structure": {"cell": {"a": 4.72, "b": 4.72, "c": 9.445}, "sites": [["V", "2i", 0.2485, 0, 0], ["V", "2j", 0.2573, 0, 0.5], ["V", "2r", 0, 0.5, 0.1247], ["V", "2r", 0, 0.5, 0.378], ["V", "4v", 0.5, 0.2534, 0.2539], ["Ge", "1f", 0.5, 0.5, 0], ["Ge", "2q", 0, 0, 0.2504], ["Si", "1h", 0.5, 0.5, 0.5]], "relaxed_in": "r²SCAN", "starting_structure": "a calculated one from the Alexandria database"}, "values": {"mean_charges_e": {"V": 0.47, "Ge": -1.42, "Si": -1.45}, "mean_basin_volumes_Å3": {"V": 11.5, "Ge": 18.2, "Si": 17.5}}, "ground_state": {"method": "r²SCAN", "program": "our DFT code", "energy_above_hull_meV_per_atom": 0, "magnetic_order": "ferromagnetic", "kind_of_order_is_decided_in_this_method": false}, "notes_on_the_results": {"notes": ["The remaining notes are on the crystal's structure and ground state.", "The magnetic order is undecided, since the lowest states are too close to rank with confidence. DFT often gives a metal weak moments that the real one lacks, so this one's may not be real."]}, "run_times": {"this_property": ["Our DFT code, r²SCAN single point with Bader charges (16 atoms, 448 k-points, spin-polarised): 2.1 min on 16 vCPUs (AMD EPYC)."]}}